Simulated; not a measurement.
{"formula": "C15H12BrN3O", "space_group": "P2_1", "property": "band gap", "method": {"name": "HSE06, without phonons or spin–orbit coupling, but for the values that name the coupling", "program": "dft", "known_error": ""}, "notes": ["HSE06's band edges were sought on its k-mesh, at points where the ground state's bands lie at or near their edges, and where its own levels pointed to a narrower gap. So a place that symmetry doesn't fix is usually taken from those bands, and is only rough.", "Coordinates of k are in the reciprocal axes of the conventional cell."], "values": {"band_gap_eV": 3.76, "gap_type": "direct", "valence_top_at": "near k = (0.03, 0.46, 0.45)", "conduction_bottom_at": "near k = (0.03, 0.46, 0.45)", "least_direct_gap_eV": 3.76, "band_gap_with_spin_orbit_eV": 3.76}, "structure": {"cell": {"a": 7.221, "b": 5.509, "c": 16.298, "beta": 89.91}, "sites": [["C", "2a", 0.1345, -0.0189, 0.418], ["C", "2a", 0.1681, 0.39, 0.9609], ["C", "2a", 0.1764, 0.0394, 0.4988], ["C", "2a", 0.1882, 0.1334, 0.3544], ["C", "2a", 0.1965, 0.425, 0.0442], ["C", "2a", 0.2229, 0.5664, 0.9049], ["C", "2a", 0.2465, 0.5, 0.2232], ["C", "2a", 0.2712, 0.2533, 0.5157], ["C", "2a", 0.2796, 0.6386, 0.0725], ["C", "2a", 0.283, 0.3486, 0.3708], ["C", "2a", 0.307, 0.6914, 0.1608], ["C", "2a", 0.3074, 0.7787, 0.9324], ["C", "2a", 0.3233, 0.4073, 0.4522], ["C", "2a", 0.3356, 0.8145, 0.0156], ["C", "2a", 0.3525, 0.5126, 0.3035], ["H", "2a", 0.0596, 0.816, 0.4042], ["H", "2a", 0.1033, 0.2245, 0.9396], ["H", "2a", 0.1335, 0.9193, 0.5482], ["H", "2a", 0.1509, 0.2851, 0.0864], ["H", "2a", 0.1547, 0.0818, 0.292], ["H", "2a", 0.2008, 0.5371, 0.8399], ["H", "2a", 0.2492, 0.3168, 0.1983], ["H", "2a", 0.3025, 0.3024, 0.5786], ["H", "2a", 0.3565, 0.7007, 0.3243], ["H", "2a", 0.3503, 0.9161, 0.8887], ["H", "2a", 0.3957, 0.5748, 0.4659], ["H", "2a", 0.4011, 0.9784, 0.0379], ["O", "2a", 0.3693, 0.8846, 0.1846], ["N", "2a", 0.3208, 0.5749, 0.6925], ["N", "2a", 0.3928, 0.7542, 0.7045], ["N", "2a", 0.4495, 0.9592, 0.7196], ["Br", "2a", 0.0186, 0.0782, 0.759]], "relaxed_in": "r²SCAN+rVV10", "starting_structure": "a measured one from the Crystallography Open Database"}, "ground_state": {"method": "r²SCAN+rVV10", "program": "dft", "energy_above_hull_meV_per_atom": 327, "band_gap_eV": 2.93, "magnetic_order": "none"}, "notes_on_the_results": {"notes": ["The conduction bands are as low at a point near k = (0.03, 0.46, 0.11), to within 0.01 eV.", "Spin–orbit coupling doesn't change the gap in r²SCAN on this structure, and so is taken not to change HSE06's.", "The remaining notes are on the crystal's structure and ground state.", "Its volume ends 8% smaller than in the measured structure from which it began. The calculation leaves out thermal and zero-point expansion."]}, "run_times": {"this_property": ["HSE06 single point with band energies (64 atoms, 18 k-points, bands at 10 k-points): 3.6 min on 32 vCPUs (Intel Xeon).", "r²SCAN single point, 2 runs (64 atoms): 22 s (18 k-points) and 44 s (72 k-points) on 16 vCPUs (Intel Xeon).", "r²SCAN single point with band energies, 3 runs (64 atoms, 18 k-points): from 20 s (bands at 24 k-points) to 43 s (bands at 28 k-points) on 16 vCPUs, summing to 85 s.", "r²SCAN+SOC single point with band energies (64 atoms, 18 k-points, with a search for the band edges over many further k-points): 2.0 min on 16 vCPUs (AMD EPYC).", "Together these used 3.1 vCPU-hours.", "Of these, the runs added for a study of the band edges with spin–orbit coupling (methods run: r²SCAN, r²SCAN+SOC) used 73 vCPU-minutes.", "A calculation may also rest on runs that weren't added for it."]}}